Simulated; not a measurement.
{"step": "Mo(CH2CHCHCH2)* → Mo* + CH2CHCHCH2*", "face": "Mo(110)", "about": "Part of a network of reactions for the thermal atomic layer deposition of Mo on itself. The slab was cut from the crystal at rev-vdW-DF2's lattice (a = 3.149 Å), and is 6.7 Å thick, with its lowest 50% of atoms held. In rev-vdW-DF2's tests of this slab with Cl, CO and an adatom, a finer k-mesh than the energies' moved an energy of adsorption by up to 0.03 eV (1.5%), a wider cell (where the site was the same) by 0.02 eV (0.8%), and more held layers by 0.02 eV (0.9%), where the percentages are of those energies' mean size. ", "method": "Plane-wave PAW DFT in our DFT code. rev-vdW-DF2 made the structures and vibrations, from starts that learned potentials proposed, and r²SCAN+rVV10, optB88-vdW and RPBE are single points on those structures. optB88-vdW is close kin to rev-vdW-DF2, so their agreement shows little, and RPBE has no dispersion, so it binds large fragments too weakly. A star marks what is adsorbed. Each fragment is alone in its cell on a clean face, where a film that grows is crowded and rough. Energies are electronic, with no zero-point energy unless they say so. The slab is Mo64, with its lowest 32 atoms held, in a cell of 1.12 nm² by 22.5 Å, with a dipole correction. Its k-mesh is 2×2 shifted for structures and 3×3 for energies, which are extrapolated from a Gaussian smearing of 0.2 eV. Each energy had a search for lower electronic states. rev-vdW-DF2's also tested for a magnet, and the other methods have spin only where it found one. Wavenumbers are with the slab held still, so by the reduced mass the stretch of a bond to one of its atoms is too low, by up to about half where that atom is much the lighter. Reactants and products are each at their lowest found, and apart, from runs that aren't among those timed here. Atoms count as bonded within 1.22 times the sum of their covalent radii plus 0.1 Å, and hollows of different stacking aren't told apart.", "search": "The learned potential PET-MAD began 32 scans, and refined the lowest, which it also tried at 24 other places. Another learned potential climbed from 32 copies of the lowest tops. DFT tried 4 of the lowest paths, and a lower one may exist. Moves between sites and conformers are taken to be faster than the step. One calculator jumped between all these structures, which is the likely cause of any warning on its trajectory's energy.", "known_errors": ["Against 15 barriers of small molecules on Ru, Rh, Ir and NiAl, derived from measurements (three are those of functionals that match molecular beams, one of them RPBE), the mean absolute error was 0.41 eV (46% of the mean size) in rev-vdW-DF2, 0.50 (55%) in r²SCAN+rVV10, 0.35 (39%) in optB88-vdW and 0.16 (18%) in RPBE. On average rev-vdW-DF2 put the 7 from the gas 0.56 eV (77%) too low, the 5 splittings on the surface 0.29 eV (31%) too low and the 3 recombinations 0.28 eV (22%) too high. In rev-vdW-DF2, 29 differences between them of over 0.2 eV (0.87 on average) were 58% off, and 86% had the right sign. So rev-vdW-DF2 missed our pass mark (0.2 eV and 25%, with differences under 50% off and 85% right in sign). RPBE met it. Trends between faces are barely tested. No measured case had a halogen, a precursor or a large ligand, or was on Mo or a silicide.", "In all 26 whole reactions that were checked against tabulated enthalpies (of metal halides, carbonyls and RuO₄), all four methods put the way from the gaseous precursor to the film too far uphill, by a mean 1.6 to 1.9 eV a molecule (47% to 57% of the mean size). Their spread doesn't show this error, and how it's shared among the steps is unknown.", "A random 162 steps were searched again on PET-MAD alone, about three times as hard and from another seed. In rev-vdW-DF2 its top was over 0.1 eV lower (about 14% of a typical barrier) in 24, and that much higher in 11. Only 10 of the lower ones were converged saddles that lead to the products, and those were at most 0.5 eV lower.", "As a test of the program alone, VASP made r²SCAN+rVV10 single points on the same structures for 1099 steps of smaller fragments without spin. Its barriers differed from our DFT code's by a mean 0.004 eV (0.6% of their mean size), and by at most 0.03."], "outcome": "The top is a saddle that was converged on DFT's forces, with a negative curvature along its mode. DFT relaxations from its two sides gave the structures before and after it. Those could stop at 0.05 eV/Å, so either may be a shelf and no true minimum.", "top_above_the_reactants_eV": {"rev-vdW-DF2": 0.66, "r²SCAN+rVV10": 0.72, "optB88-vdW": 0.56, "RPBE": 0.56, "range": "0.16 eV, 26% of their mean size (0.16 eV without RPBE)"}, "reaction_energy_eV": {"rev-vdW-DF2": 0.05, "r²SCAN+rVV10": 0.04, "optB88-vdW": 0.04, "RPBE": 0.0, "range": "0.05 eV, of values near zero (0.01 eV without RPBE)", "signs": "too near zero to tell"}, "rates": {"about": "By transition-state theory, at kT/h over the highest in free energy of the top and the two sides, with no tunnelling, diffusion or count of equivalent paths. Where two fragments meet, a constant is per site, and is to be multiplied by both coverages. The adsorbate's atoms vibrate harmonically on a rigid slab, with imaginary modes and those under 50 cm⁻¹ raised to that, which understates the entropy of what is loosely bound.", "°C": [200, 300, 400], "forward": {"rev-vdW-DF2_zero_point_change_to_the_top_eV": 0.02, "rev-vdW-DF2_prefactor_over_the_top_at_300_°C_per_s": "1.7e+13", "log10_rate_constant_per_s": {"rev-vdW-DF2": [5.9, 7.2, 8.2], "r²SCAN+rVV10": [5.4, 6.8, 7.8], "optB88-vdW": [7.0, 8.1, 8.9], "RPBE": [7.0, 8.2, 9.0], "range": [1.6, 1.4, 1.2], "range_without_RPBE": [1.6, 1.3, 1.1]}}, "backward": {"rev-vdW-DF2_zero_point_change_to_the_top_eV": 0.04, "rev-vdW-DF2_prefactor_over_the_top_at_300_°C_per_s": "8.2e+12", "log10_rate_constant_per_s": {"rev-vdW-DF2": [5.9, 7.2, 8.0], "r²SCAN+rVV10": [5.3, 6.6, 7.6], "optB88-vdW": [6.8, 7.9, 8.7], "RPBE": [6.5, 7.7, 8.5], "range": [1.5, 1.3, 1.1], "range_without_RPBE": [1.5, 1.3, 1.1]}}}, "in_rev-vdW-DF2": {"apart": {"Mo(CH2CHCHCH2)*": "Mo to 4 Mo; C to 1 Mo (×2); C to 3 Mo (×2); H to 1 Mo (×2)", "Mo*": "Mo to 4 Mo", "CH2CHCHCH2*": "C to 3 Mo; H to 1 Mo (×2); C to 1 Mo; C to 2 Mo (×2)"}, "along_the_path": {"before": {"eV_against_the_top_on_the_structures_mesh": -0.36, "parting_Mo1–C2_Å": 2.26, "bonded": "Mo to 4 Mo; C to 1 Mo (×2); C to 2 Mo; C to 3 Mo; H to 1 Mo"}, "top": {"eV_against_the_top_on_the_structures_mesh": 0.0, "parting_Mo1–C2_Å": 2.94, "bonded": "Mo to 4 Mo; C to 1 Mo (×3); C to 3 Mo; H to 1 Mo"}, "after": {"eV_against_the_top_on_the_structures_mesh": -0.5, "parting_Mo1–C2_Å": 4.17, "bonded": "Mo to 4 Mo; C to 3 Mo (×2); H to 1 Mo (×2); C to 1 Mo (×2)"}}, "at_the_top": {"bonds_to_the_slab_Å": {"Mo1–Mo(s)": [2.38, 2.38, 2.69, 2.94], "C2–Mo(s)": [2.33], "C5–Mo(s)": [2.44], "C7–Mo(s)": [2.27], "C9–Mo(s)": [2.38, 2.45, 2.46], "H11–Mo(s)": [2.16]}, "own_bonds_Å": {"C2–C5": 1.47, "C5–C7": 1.41, "C7–C9": 1.48}, "bader_charge_e": -0.98, "bader_charges_e": {"Mo1": -0.04, "C2": -0.28, "C5": -0.12, "C7": -0.17, "C9": -0.41}, "work_function_eV": {"clean": 4.84, "with_it": 4.04}, "d_band_centre_of_the_bonded_atoms_when_clean_eV": -0.21, "largest_move_of_a_slab_atom_Å": 0.18, "wavenumbers_cm-1": "120i 60 116 132 178 236 286 303 322 340 485 527 603 667 745 825 873 939 999 1041 1070 1141 1192 1276 1340 1379 1434 2595 2694 2780 2985 3013 3035", "structure_Å": "Mo1 0.00 0.00 1.83; C2 2.21 -1.86 2.36; H3 2.76 -1.03 2.84; H4 1.21 -1.99 2.84; C5 2.98 -3.11 2.45; H6 4.01 -3.05 2.82; C7 2.45 -4.40 2.32; H8 3.05 -5.25 2.66; C9 1.09 -4.69 1.82; H10 0.28 -4.04 2.24; H11 0.81 -5.76 2.11; Mo(s) -1.02 -1.19 0.03; Mo(s) -1.92 1.39 0.09; Mo(s) 1.75 -1.21 0.18; Mo(s) 0.82 1.36 0.05; Mo(s) 2.63 -3.79 0.14; Mo(s) -0.13 -3.77 0.01; Mo(s) 0.84 -6.35 0.03"}}, "run_times": ["a search for a fragment's poses with the learned potential PET-MAD (75 atoms): 614 s on 16 vCPUs (AMD EPYC).", "a search for a step's saddles with the learned potential PET-MAD (75 atoms): 789 s on 16 vCPUs (AMD EPYC).", "rev-vdW-DF2 search for a saddle and its ends in our DFT code, with the learned potential PET-MAD choosing the steps, 2 runs (75 atoms): 527 to 1,159 s each on 16 vCPUs (AMD EPYC).", "rev-vdW-DF2 relaxation of a slab in our DFT code (64 atoms): 29 s on 16 vCPUs (AMD EPYC).", "rev-vdW-DF2 single point on a slab in our DFT code, with a search for lower electronic states, 3 runs (64 to 75 atoms): 19 to 416 s each on 16 vCPUs (AMD EPYC).", "r²SCAN+rVV10 single point on a slab in our DFT code, with a search for lower electronic states, 2 runs (64 to 75 atoms): 123 to 138 s each on 16 vCPUs (AMD EPYC).", "optB88-vdW single point on a slab in our DFT code, with a search for lower electronic states, 2 runs (64 to 75 atoms): 37 to 72 s each on 16 vCPUs (AMD EPYC).", "RPBE single point on a slab in our DFT code, with a search for lower electronic states, 2 runs (64 to 75 atoms): 32 to 59 s each on 16 vCPUs (AMD EPYC).", "searches for saddles and their ends with a learned potential, and not DFT (75 atoms): 17 s on one shared H100.", "rev-vdW-DF2 force constants of an adsorbate by finite differences in our DFT code, 2 runs (75 atoms): 634 to 731 s each on 16 vCPUs (AMD EPYC)."]}